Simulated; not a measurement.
{"material": "amorphous SiO₂/largely crystalline HfO₂ with an oxide layer of 50% Gd and 50% Sm, at 3.6×10¹⁴ cations/cm²", "family": "thinner and thicker dipole layers between amorphous silica and largely crystalline hafnia", "design": {"dopant": "Sm", "codopant": "Gd", "share": 50, "cations": 4}, "added_cations_1e14_per_cm2": {"Gd": 1.81, "Sm": 1.81}, "method": "Learned potentials made this structure. NEP89 quenched the two films, and PET-MAD relaxed them, and then, with every mass set to 25 u, melted the middle of the stack at 5000 K, held it at 3200 K for 4.5 ps, cooled it to 1400 K in 9 ps and then to 100 K, and relaxed it. r²SCAN in VASP at 420 eV (PAW, Γ point, dipole correction) then relaxed it for up to 12 steps, towards 0.12 eV/Å. Atoms tagged 0 stayed where the potentials put them, and those tagged 2 moved as one body. A threshold shift is the vacuum step of a blank, which is the same stack with a layer of HfO₂, less this stack's. The learned potential is poor for open 4f shells, so it melted Y in place of Gd, and only the DFT relaxation tells the two apart. There Gd is trivalent, with its 4f electrons held in the core, so their levels are left out of the gap. The learned potential is poor for open 4f shells, so it melted Y in place of Sm, and only the DFT relaxation tells the two apart. There Sm is trivalent, with its 4f electrons held in the core, so their levels are left out of the gap. Our DFT code has no PAW file of Eu, Gd or Yb with 4f in the core, so VASP calculated these cells. The undoped ones are our DFT code's. The blank's layer has as many cations as this one. What HSE06 adds to the blank is taken from a blank with eight. No cell was tested for whether bonds still join the silica to the hafnia.", "check_against_measurements": "At this dose the method failed its check. With La, Al and Y, mean shifts from the blank were 0.165 V off, where predicting no shift gives 0.166, though the three came out in the measured order. From the stack with no layer, which wasn't the check's zero, they were 0.05 V off. The measured values were interpolated or scaled from other doses, and the other elements and quantities are unchecked at this one. Measured with Gd alone, in other stacks: about −0.35 V from a cap of unknown dose, though +0.11 V without the gate's silicon overlayer (Caraveo-Frescas et al., Applied Physics Letters, 2012). No measured shift was compared for Sm.", "limits": "There is no silicon channel, gate metal or fixed charge, and the layer was put at the interface by hand. The potentials have no explicit long-range electrostatics. PET-MAD's energies favour large dipoles more than r²SCAN's do, so it probably exaggerates differences between layers. The slab's free faces can set its gap. The melt's height is fixed by an assumed volume for each oxide, which the added thickness mostly repeats.", "note": "This is one small glass. Its step scatters from glass to glass by 0.6 to 1.2 V, depending on the layer, so only the mean of many is a prediction. A state's shares are of its weight inside VASP's PAW spheres, and another division would give other shares.", "caution": "Some of these results are doubtful; see the notes after them.", "zero_of_the_shifts": "The blank only adds HfO₂ to HfO₂, which should shift nothing, yet its vacuum step lies 0.21 ± 0.05 V from that of the stack with no layer, for an unknown cause. So the zero of these shifts is unsure by about that much, and those from the blank were mostly more negative than the measured ones.", "threshold_shift_of_all_cells_V": {"mean": -0.301, "standard_error": 0.076, "cells": 128, "mean_from_the_stack_with_no_layer": -0.088}, "r2SCAN": {"vacuum_step_hafnia_less_silica_eV": -0.951, "slab_gap_eV": 3.483, "highest_filled_state_shares": {"Si": 0.0, "O": 0.92, "Hf": 0.08, "Gd": 0.0, "Sm": 0.0}, "lowest_empty_state_shares": {"Si": 0.0, "O": 0.2, "Hf": 0.8, "Gd": 0.0, "Sm": 0.0}, "threshold_shift_V": -1.218, "largest_force_left_eV_per_angstrom": 0.421, "dopants": {"Gd": {"effective_coordination_number": 4.95, "oxygen_bond_angstrom": 2.25, "share_of_its_oxygens_on_Si": 0.78, "share_of_its_oxygens_on_Hf": 0.44}, "Sm": {"effective_coordination_number": 6.02, "oxygen_bond_angstrom": 2.377, "share_of_its_oxygens_on_Si": 0.58, "share_of_its_oxygens_on_Hf": 0.58}}, "Si_O_Si_bridges": 41, "oxygens_on_one_Si": 14, "O_O_bonds": 0}, "structure_from_the_learned_potentials": {"cell_angstrom": [10.5, 10.5, 28.0], "elements": "Si Si O O Si O Si O Si Si O O O O O O Si O O Si O O Si O O O O O Si O O O O Si O O Si Si O O Si O Si Si O O Si Si O O O O O O Si O O O O O O O Si O O Si O Si Si O O Si O O O O O O Hf O Hf O O O Hf O O O O O O O Hf O O Hf O O O Hf O Hf Hf Hf Hf O Hf O Hf Hf O Hf O O O O O Hf O O Hf Hf O O Hf Hf O O O O O O O O O Hf Hf O O O Hf O Hf Hf O Gd Sm O O O Sm O O Gd", "tags": "0101000011100001110111100100111111100110000111000101011000111001111011102221111221112111112212221111212212212112212121122121211112111222112111121111111111", "positions_angstrom": [[4.026, 0.804, 6.095], [9.35, 3.686, 10.654], [7.85, 9.579, 5.249], [7.981, 6.716, 9.69], [6.425, 9.243, 6.006], [7.815, 1.216, 8.462], [9.622, 6.257, 5.924], [5.628, 2.714, 8.742], [4.74, 8.526, 10.695], [3.957, 4.778, 11.889], [2.544, 5.597, 11.649], [0.784, 2.546, 5.404], [5.471, 4.987, 5.455], [0.204, 5.222, 5.223], [9.85, 6.064, 7.543], [5.818, 7.925, 9.599], [6.972, 2.179, 9.53], [4.352, 10.066, 10.656], [6.724, 6.075, 7.516], [6.498, 6.569, 9.035], [10.345, 4.385, 9.605], [3.973, 3.795, 10.467], [0.331, 1.326, 12.147], [9.876, 7.841, 5.577], [8.093, 5.905, 5.414], [5.309, 5.558, 12.108], [2.8, 4.302, 5.343], [1.184, 4.244, 7.416], [8.58, 8.089, 10.344], [6.362, 1.753, 11.057], [1.512, 6.266, 9.216], [2.372, 1.727, 9.504], [3.368, 2.468, 15.301], [4.788, 4.073, 9.037], [5.688, 5.291, 9.562], [3.598, 0.368, 7.628], [8.024, 10.09, 8.372], [2.215, 6.76, 10.59], [8.506, 7.824, 11.915], [4.524, 2.376, 5.939], [1.084, 0.961, 5.707], [5.212, 10.276, 5.622], [9.383, 9.387, 5.818], [0.756, 9.186, 10.432], [10.007, 2.254, 11.126], [5.004, 1.259, 13.322], [1.238, 4.073, 5.804], [2.177, 0.593, 8.417], [4.113, 4.438, 7.596], [7.655, 0.71, 13.122], [6.049, 7.687, 5.608], [3.531, 7.55, 10.216], [2.629, 0.649, 5.226], [7.953, 9.52, 9.876], [4.957, 7.87, 13.804], [6.734, 9.429, 7.608], [9.28, 9.691, 7.424], [1.032, 0.646, 7.295], [7.991, 3.372, 9.806], [3.755, 3.787, 13.136], [1.334, 7.933, 11.41], [10.432, 10.447, 5.125], [4.257, 4.004, 6.038], [10.075, 8.319, 9.768], [8.98, 4.62, 11.864], [8.839, 0.46, 14.211], [0.253, 10.258, 11.567], [0.467, 5.274, 8.436], [6.478, 1.758, 12.745], [1.728, 9.741, 9.311], [9.912, 9.45, 17.439], [6.55, 6.152, 5.921], [5.579, 9.761, 22.063], [8.044, 8.342, 20.72], [3.029, 9.885, 22.176], [4.498, 3.164, 18.402], [7.637, 5.008, 16.144], [0.281, 1.067, 20.176], [1.2, 10.007, 16.819], [0.052, 9.913, 22.219], [9.88, 1.338, 21.866], [5.241, 8.192, 12.235], [0.181, 8.137, 20.074], [7.179, 6.797, 18.688], [9.647, 4.676, 21.733], [1.83, 1.71, 12.525], [9.537, 9.536, 14.277], [10.494, 4.178, 16.15], [7.55, 2.105, 18.245], [0.333, 4.858, 20.054], [3.14, 6.542, 22.104], [8.068, 4.49, 20.549], [5.644, 1.684, 18.033], [0.644, 3.001, 22.012], [8.513, 6.368, 22.194], [6.8, 9.946, 20.493], [7.65, 9.897, 18.559], [2.206, 0.277, 15.257], [5.287, 5.3, 19.958], [9.38, 5.862, 15.837], [5.608, 1.286, 20.257], [3.83, 8.767, 18.253], [4.284, 8.224, 21.614], [1.973, 2.997, 20.487], [8.799, 7.971, 18.299], [2.796, 8.252, 20.2], [1.685, 9.948, 20.57], [5.045, 4.866, 16.254], [4.335, 1.038, 21.867], [8.862, 0.816, 17.512], [2.62, 8.493, 16.596], [9.706, 8.017, 21.771], [0.453, 6.428, 22.075], [5.228, 8.679, 19.801], [2.874, 4.79, 20.259], [1.671, 3.131, 18.523], [5.861, 1.728, 22.875], [3.976, 5.038, 18.158], [4.611, 10.422, 17.381], [8.731, 2.948, 22.575], [7.01, 6.316, 20.676], [0.849, 4.77, 17.907], [8.119, 0.858, 21.145], [2.114, 9.957, 18.553], [4.403, 4.925, 21.768], [6.449, 6.494, 16.482], [4.862, 9.245, 14.65], [0.264, 1.32, 16.842], [9.964, 6.358, 17.819], [3.56, 3.002, 21.937], [10.089, 1.461, 13.661], [2.191, 6.315, 18.476], [0.734, 6.974, 15.148], [5.632, 6.754, 22.05], [2.814, 1.134, 20.345], [1.767, 6.452, 20.505], [4.999, 3.479, 14.783], [4.602, 7.005, 17.477], [6.092, 4.281, 22.554], [2.498, 4.898, 16.573], [4.246, 0.52, 15.242], [8.163, 7.605, 16.436], [2.561, 6.732, 15.723], [6.921, 2.795, 21.635], [8.297, 0.88, 15.668], [7.401, 5.832, 12.595], [3.642, 1.534, 11.233], [6.607, 3.237, 13.427], [9.007, 6.286, 13.979], [5.661, 1.882, 15.989], [1.249, 2.413, 15.156], [6.154, 6.961, 14.479], [3.572, 7.036, 14.084], [10.26, 7.855, 13.286]]}, "structure_after_r2SCAN": {"cell_angstrom": [10.5, 10.5, 28.0], "elements": "Si Si O O Si O Si O Si Si O O O O O O Si O O Si O O Si O O O O O Si O O O O Si O O Si Si O O Si O Si Si O O Si Si O O O O O O Si O O O O O O O Si O O Si O Si Si O O Si O O O O O O Hf O Hf O O O Hf O O O O O O O Hf O O Hf O O O Hf O Hf Hf Hf Hf O Hf O Hf Hf O Hf O O O O O Hf O O Hf Hf O O Hf Hf O O O O O O O O O Hf Hf O O O Hf O Hf Hf O Gd Sm O O O Sm O O Gd", "tags": "0101000011100001110111100100111111100110000111000101011000111001111011102221111221112111112212221111212212212112212121122121211112111222112111121111111111", "positions_angstrom": [[4.026, 0.804, 6.095], [9.325, 3.614, 10.569], [7.85, 9.579, 5.249], [7.908, 6.71, 9.817], [6.425, 9.243, 6.006], [7.815, 1.216, 8.462], [9.622, 6.257, 5.924], [5.628, 2.714, 8.742], [4.785, 8.373, 10.586], [3.888, 4.571, 11.91], [2.52, 5.475, 11.672], [0.784, 2.546, 5.404], [5.471, 4.987, 5.455], [0.204, 5.222, 5.223], [9.85, 6.064, 7.543], [5.772, 7.94, 9.362], [6.984, 2.161, 9.5], [4.305, 9.864, 10.729], [6.724, 6.075, 7.516], [6.488, 6.548, 9.015], [10.328, 4.348, 9.559], [3.943, 3.767, 10.412], [0.228, 1.256, 11.975], [9.876, 7.841, 5.577], [8.093, 5.905, 5.414], [5.306, 5.109, 12.38], [2.8, 4.302, 5.343], [1.184, 4.244, 7.416], [8.633, 8.098, 10.338], [6.535, 1.486, 10.947], [1.526, 6.218, 9.219], [2.316, 1.731, 9.487], [3.69, 2.262, 15.249], [4.794, 4.075, 9.033], [5.69, 5.291, 9.62], [3.598, 0.368, 7.628], [8.024, 10.09, 8.372], [2.253, 6.643, 10.592], [8.635, 7.919, 11.908], [4.524, 2.376, 5.939], [1.084, 0.961, 5.707], [5.212, 10.276, 5.622], [9.383, 9.387, 5.818], [0.796, 9.105, 10.335], [9.886, 2.099, 10.893], [5.148, 1.087, 13.147], [1.238, 4.073, 5.804], [2.177, 0.593, 8.417], [4.113, 4.438, 7.596], [7.777, 0.311, 13.145], [6.049, 7.687, 5.608], [3.622, 7.309, 10.206], [2.629, 0.649, 5.226], [7.986, 9.5, 9.861], [5.054, 7.691, 13.555], [6.734, 9.429, 7.608], [9.28, 9.691, 7.424], [1.032, 0.646, 7.295], [7.916, 3.43, 9.757], [3.593, 3.416, 13.003], [1.417, 7.886, 11.326], [10.432, 10.447, 5.125], [4.257, 4.004, 6.038], [10.108, 8.228, 9.682], [9.04, 4.502, 11.827], [9.025, 0.357, 14.226], [0.251, 10.169, 11.454], [0.467, 5.274, 8.436], [6.684, 1.422, 12.622], [1.781, 9.688, 9.245], [10.055, 9.299, 17.256], [6.55, 6.152, 5.921], [5.677, 9.501, 21.515], [8.143, 8.082, 20.172], [3.128, 9.624, 21.628], [4.864, 2.82, 17.957], [7.617, 4.798, 15.709], [0.273, 0.871, 19.534], [1.208, 9.78, 16.151], [0.15, 9.652, 21.671], [9.979, 1.078, 21.318], [5.508, 7.825, 11.972], [0.342, 7.884, 19.603], [7.163, 6.629, 18.191], [9.746, 4.415, 21.185], [1.702, 1.741, 12.338], [10.078, 9.6, 14.452], [10.448, 3.993, 15.763], [7.887, 2.002, 18.093], [0.456, 4.476, 19.519], [3.239, 6.282, 21.556], [8.167, 4.23, 20.001], [6.07, 1.389, 17.583], [0.743, 2.741, 21.464], [8.612, 6.107, 21.646], [6.899, 9.686, 19.945], [7.674, 9.802, 18.072], [2.372, 0.191, 14.779], [5.406, 4.984, 19.458], [9.344, 5.661, 15.494], [5.707, 1.026, 19.709], [3.872, 8.607, 17.765], [4.382, 7.964, 21.066], [2.072, 2.737, 19.939], [8.83, 7.83, 17.804], [2.895, 7.991, 19.652], [1.784, 9.688, 20.022], [5.096, 4.619, 15.902], [4.434, 0.778, 21.319], [9.273, 0.723, 17.489], [2.808, 8.471, 16.037], [9.804, 7.757, 21.223], [0.552, 6.167, 21.527], [5.318, 8.431, 19.28], [2.972, 4.529, 19.711], [2.104, 3.126, 17.933], [5.96, 1.468, 22.327], [3.885, 4.436, 17.619], [4.815, 10.216, 17.01], [8.83, 2.687, 22.027], [7.108, 6.056, 20.128], [0.83, 4.586, 17.427], [8.218, 0.597, 20.597], [2.122, 9.685, 18.009], [4.502, 4.665, 21.22], [6.427, 6.242, 16.226], [4.991, 9.118, 14.257], [0.529, 1.14, 16.509], [9.901, 6.12, 17.486], [3.658, 2.742, 21.389], [10.031, 1.439, 13.472], [2.129, 6.091, 17.896], [0.814, 6.885, 15.068], [5.731, 6.494, 21.502], [2.912, 0.873, 19.797], [1.866, 6.192, 19.958], [5.234, 3.243, 14.439], [4.471, 6.778, 16.953], [6.19, 4.02, 22.006], [2.468, 4.625, 15.963], [4.398, 0.316, 15.035], [8.179, 7.423, 16.021], [2.72, 6.57, 15.477], [7.019, 2.535, 21.087], [8.513, 0.763, 15.68], [7.452, 5.859, 12.36], [3.654, 1.445, 11.236], [6.873, 2.908, 13.226], [9.138, 6.261, 13.685], [5.976, 1.658, 15.596], [1.578, 2.462, 14.743], [6.228, 6.825, 14.275], [3.624, 6.927, 13.777], [10.457, 7.846, 13.212]]}, "notes_on_the_results": {"known_limit": "Where our DFT code holds a lanthanide's 4f shell in the core, it uses pslibrary's PAW files with an added f projector. That projector was set by agreement with VASP, so a repeat in VASP isn't wholly independent. "}, "run_times": ["melt and quench of 2 cells with the learned potential PET-MAD, 64 runs (154 atoms): 2,703 to 4,880 s each on 4 vCPUs (AMD EPYC).", "r²SCAN relaxation in VASP, 128 runs (154 atoms): 825 to 3,685 s each on 16 vCPUs (AMD EPYC, Intel Xeon).", "HSE06 single point in VASP, 4 runs (154 atoms): 1,452 to 1,565 s each on 16 vCPUs (AMD EPYC)."]}